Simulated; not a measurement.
{"formula": "GeSi", "space_group": "F-43m", "property": "point defect", "of": {"defect": "Si on Ge's site"}, "method": {"name": "r²SCAN supercell at one k-point, searched from several starting structures in PBEsol, corrected for its size, and set against HSE06's band edges, with the energies from a larger supercell of 256 atoms", "program": "VASP 6.6.1, with our DFT code for the band edges and the permittivity, and pydefect 0.10.1 for the correction", "known_error": "This sort of defect wasn't checked systematically, but donors' levels deeper than 0.1 eV were 0.4 eV from measured ones on average, and anion vacancies' 0.6 eV; formation energies were 0.5 eV off for Schottky and Frenkel pairs, nearly all in halides, and a like calculation of neutral oxygen vacancies was 0.8 eV off; those tests had no larger supercell. None of our checks against measurement used the larger supercell that is used here, or its k-point."}, "notes": ["An electron that might trap itself beside it wasn't sought. Only the nearest neighbours are listed, so longer bonds may be left out."], "caution": "Some of these results are doubtful; see the notes after them.", "values": {"host_band_gap_eV": 1.1, "stable_charges": [0], "transition_levels": [], "formation_energy_with_fermi_level_at_valence_band_top_eV": {"0": -0.02}, "formation_energy_with_fermi_level_in_mid_gap_eV": -0.02, "growth_for_these_energies": {"favours_the_defect": "most", "chemical_potentials_from_elements_at_0_K_eV": {"Si": 0.0, "Ge": 0.0}, "in_equilibrium_with": ["the phases into which the crystal would decompose, in its place", "elemental Ge", "elemental Si"]}}, "structure": {"cell": {"a": 5.545}, "sites": [["Ge", "4a", 0, 0, 0], ["Si", "4c", 0.25, 0.25, 0.25]], "relaxed_in": "r²SCAN", "starting_structure": "a calculated one from the Materials Project"}, "ground_state": {"method": "r²SCAN", "program": "our DFT code", "energy_above_hull_meV_per_atom": 13, "magnetic_order": "none"}, "notes_on_the_results": {"notes": ["Charges from +2 to −2 were calculated, in a supercell of 54 atoms whose images lie 11.8 Å apart. There, at one mean-value k-point, away from Γ, VASP relaxed 15 defect structures with PBEsol, and then, with r²SCAN, the best at each charge that the defect held. A relaxation stops, often at its first step in the second functional, once it is predicted to gain under 4 meV more in the first or 8 meV in the second, and that gain is counted. One that runs out of steps may have up to 50 meV left. The size correction (after Kumagai and Oba) uses a static permittivity of 13.0.", "Aligned by the mean electrostatic potential, HSE06's valence-band top lies 0.20 eV below r²SCAN's, and its conduction-band bottom 0.13 eV above r²SCAN's, whose gap is 0.78 eV with the supercell's settings. Unless it is said below, a deep level stays put while those edges move, so its depth changes by that edge's shift.", "With r²SCAN, VASP also relaxed the states that come within 1 eV of being stable in a larger supercell, of 256 atoms whose images lie 19.2 Å apart, and corrected them likewise. That changed their energies by −0.01 eV at 0. That cell is body-centred cubic, and its one k-point, the zone's corner P, at (¼, ¼, ¼), keeps the whole symmetry of a tetrahedral site. The first cell's k-point doesn't, and so it splits degenerate levels, and can lower a defect's energy and distort it falsely. So a distortion that is described here may be partly or wholly false. The results include those changes, while the structures and the energy of any state that wasn't run there are the first cell's. Counting from the valence-band top, the first cell alone gave no level in the gap.", "The defect is neutral at every Fermi level, with no level in the gap.", "At a charge of 0, it has 4 Si at 2.36 Å, where Ge had 4 Si at 2.40 Å.", "These energies put the crystal 13 meV per atom above its competing phases of other formulas, which is within the functional's error, so it is taken as level with them, which narrows the chemical potentials' range or fixes them.", "When neutral it costs about nothing, so it mixes freely with the host.", "Another form of this crystal is 5 meV per atom lower, so this one may be unstable to a distortion that this supercell can't hold.", "The remaining notes are on the crystal's structure and ground state.", "At its size, the gap in r²SCAN is typically 20 to 40% too narrow, by our tests, and can be under half the real one."]}, "run_times": {"this_property": ["Our DFT code, r²SCAN single point (2 atoms, 6×6×6 k-mesh): 2 s on 4 vCPUs (AMD EPYC 9R05).", "Our DFT code, HSE06 single point with band energies (2 atoms, 7×7×7 k-mesh, bands at 2 k-points): 6 s on 16 vCPUs (AMD EPYC).", "Our DFT code, r²SCAN single point with band energies (2 atoms, 432 k-points, bands at 4 k-points): 3 s on 4 vCPUs (Intel Xeon 6975P-C).", "Our DFT code, r²SCAN DFPT Γ-point phonons, permittivity and Born charges with their ground state (2 atoms, 7×7×7 k-mesh, 10×10×10 k-mesh for the density and further k-points of its own for the field's response): 12 s on 4 vCPUs (Intel Xeon 6975P-C).", "pydefect, finite-size charge corrections, 12 runs: 2 to 3 s each on 4 vCPUs, summing to 25 s.", "Its runs, timed or not, include those on the perfect crystal, and any on an element, but not those behind its hull of competing phases."]}}